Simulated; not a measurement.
{"material": "amorphous SrTiO₃", "defect": "In in place of Sr", "method": "These results are calculated by density functional theory, in the hybrid HSE06 unless a key names another functional. The film is modelled by 6 periodic cells, with no surface, which were chosen from 8 for a low energy and a wide gap. First the learned potential PET-MAD-S 1.6 quenched them from the melt at about 60 K/ps, with springs to keep hot anions from pairing. r²SCAN then aged each by keeping whichever of over 100 local disturbances lowered it, and r²SCAN+rVV10 relaxed it to zero stress. Plain r²SCAN then relaxed its atoms once more. Each site is a random Sr atom of a cell. The film only relaxes about the defect, and isn't melted or annealed with it, so an impurity that was there during growth may be bonded otherwise. Our plane-wave PAW DFT code relaxed each charge at fixed volume and spin, first in r²SCAN (500 eV) from distorted starts and from the neighbouring charges' structures, and then in HSE06 (450 eV) from the best of those, at Γ. Spin–orbit coupling and zero-point motion are left out. Charged cells have Kumagai and Oba's correction, and vertical levels that of Gake et al., both in our own code, with the film's dielectric constants from perturbation theory in r²SCAN, at Γ in one to three of its cells.", "known_error": "In our tests, mostly on vacancies, H and main-group guests in oxides and nitrides, a site's thermodynamic level in HSE06 moved by 0.05 eV in VASP at the same structures (root mean square), by 0.2 in a cell four times as large, and by 0.2 with 60% more starts, which moved a mean of six sites by 0.1. Most hardly moved, and a few by 1 eV or more. Those starts moved HSE06's vertical levels by 0.4 eV, and formation energies in both HSE06 and r²SCAN by 0.2, apart from two sites in Si₃N₄. Where we compared them, HSE06's gaps of such cells lay from about 1.5 eV under measured ones (SiO₂ and AlN) to about 1 over (Nb₂O₅), so whether a level near an edge is in a real film's gap isn't settled.", "check_against_measurements": "In HSE06, eleven vertical levels in amorphous oxides were 0.9 eV from measured absorption, photoemission and detrapping energies (root mean square), which misses our bar of 0.6, though an absorption also has the attraction that these leave out. The error in a change was 1.2 eV, against 2.1 for predicting none. HSE06's thermodynamic levels in two silicate glasses failed against redox potentials in melts: under 80% of pairs were in order, and changes were worse than predicting none. A melt compensates each charge and these cells don't, and the errors follow the defect's charge, by about 1 eV for each unit.", "definitions": "A level is the Fermi level at which two relaxed charges are equal in energy, whatever barrier lies between them. A vertical level keeps the atoms of its first charge, and has no attraction between electron and hole. Each method's edges are its own highest filled and lowest empty levels of the same cell with nothing added. They can be tail states, and they and the film's own traps can lie on the miscoordinated atoms that a fast quench leaves. U is the level at which a charge gains an electron less that at which it loses one. It is given only at sites where every carrier is on or beside the defect, and the spin on the In changes in both steps with no bond between anions made or broken, so its mean needn't be the difference of the mean levels. A carrier counts as spread if under about half of it lies in a sphere of 15 atoms' volume. So small a cell can't hold a shallow, hydrogen-like state. A state with no unpaired electron is spin-restricted. Each method has its own state of each charge, which is the lowest that it found, except that one with a spread carrier has to be 0.7 eV lower to count, and one with a carrier trapped elsewhere 0.5 eV. Charges that weren't tried can be lower, as the film itself can trap further carriers. A bond is any contact within 0.45 Å of the covalent radii's sum that no third atom bridges at over 80°. Formation energies have the Fermi level at the method's own valence edge, and exchange atoms with tetragonal In and fcc Sr. They leave out what the glass itself gained, where undoing the defect shows a gain. If the In held all the change, its formal valence would be the charge plus 2. An atom's spin or share is that in its Voronoi cell.", "charges_tried": ["+1", "0", "−1"], "site": "1 of 6", "place_angstrom": [-0.04, 9.91, 10.06], "bonds_of_the_Sr_that_was_there_in_r2scan": "O at 2.35, O at 2.45, O at 2.48, O at 2.54, O at 2.60, O at 2.91 Å", "the_host_cells_atoms_by_number_of_bonds_in_r2scan": {"O": {"2": 1, "3": 10, "4": 48, "5": 4}, "Sr": {"5": 1, "6": 8, "7": 9, "8": 2, "9": 1}, "Ti": {"4": 3, "5": 17, "6": 1}}, "structure_before_relaxing_made_from_the_r2scan_host": {"lattice_angstrom": [[11.994, 0.197, -0.07], [0.201, 11.336, -0.005], [-0.07, -0.004, 11.372]], "positions_angstrom": {"O1": [6.09, 8.3, 1.31], "O2": [8.15, 10.13, 2.03], "O3": [11.66, 6.28, 7.57], "O4": [7.98, 3.08, 9.49], "O5": [3.28, 1.08, 1.84], "O6": [11.63, 4.36, 5.38], "O7": [2.01, 10.99, 9.02], "O8": [2.81, 3.85, 11.35], "O9": [4.29, 8.59, 3.77], "O10": [4.57, 6.21, 6.35], "O11": [7.09, 2.88, 3.78], "O12": [4.93, 10.62, 11.41], "O13": [2.31, 11.49, 6.18], "O14": [8.12, 6.04, 11.34], "O15": [1.12, 10.56, 0.79], "O16": [10.09, 4.33, 10.76], "O17": [11.24, 0.11, 7.97], "O18": [6.34, 3.1, 7.26], "O19": [0.9, 2.16, 8.48], "O20": [9.25, 8.57, 6.23], "O21": [9.56, 2.93, 4.23], "O22": [7.79, 4.93, 5.82], "O23": [4.37, 6.12, -0.12], "O24": [10.22, 0.07, 12.96], "O25": [8.97, 10.88, 7.54], "O26": [0.01, 1.77, 0.14], "O27": [7.5, 10.69, 4.61], "O28": [1.39, 10.62, 3.68], "O29": [10.06, -0.73, 5.0], "O30": [4.81, 1.34, 4.69], "O31": [5.45, 10.7, 2.8], "O32": [4.74, 3.23, 2.61], "O33": [8.25, 8.43, 8.92], "O34": [5.12, 7.76, 8.53], "O35": [9.58, 11.14, 10.25], "O36": [4.48, 2.45, 9.77], "O37": [12.39, 13.31, 2.86], "O38": [6.13, 3.93, 0.17], "O39": [0.68, 5.22, 2.01], "O40": [6.35, 1.45, 1.65], "O41": [8.4, 3.33, 1.28], "O42": [7.12, 8.16, 4.42], "O43": [5.22, 9.85, 6.03], "O44": [9.83, 8.31, 3.54], "O45": [2.27, 2.15, 4.55], "O46": [6.62, 10.97, 8.75], "O47": [-0.22, 1.33, 5.84], "O48": [4.57, 4.8, 8.81], "O49": [4.4, 1.14, 7.47], "O50": [8.0, 5.59, 8.46], "O51": [9.63, 3.23, 7.26], "O52": [2.21, 7.55, 1.83], "O53": [7.51, 9.99, 11.02], "O54": [2.61, 8.08, 7.53], "O55": [3.04, 5.38, 3.61], "O56": [10.24, 8.73, 0.45], "O57": [9.45, 5.47, 3.42], "O58": [0.33, 7.6, 9.86], "O59": [11.9, 8.99, 7.14], "O60": [0.78, 7.37, 4.32], "O61": [3.47, 3.27, 6.62], "O62": [6.75, 5.18, 2.92], "O63": [2.16, 5.92, 8.65], "Sr64": [9.96, 6.74, 9.65], "Sr65": [6.41, 1.33, 10.59], "Sr66": [4.73, 6.64, 2.34], "Sr67": [5.03, 4.28, 4.93], "Sr68": [2.3, 3.32, 2.38], "Sr69": [2.48, 8.97, 5.35], "Sr70": [6.99, 7.32, 6.85], "Sr71": [1.75, 6.1, 11.19], "Sr72": [6.67, 0.59, 6.54], "Sr73": [11.78, 9.18, 2.56], "Sr74": [8.47, 0.95, 3.17], "Sr75": [4.3, 10.08, 8.4], "Sr76": [3.23, 9.9, 1.84], "Sr77": [10.38, 2.11, 9.43], "Sr78": [2.38, 1.46, 10.65], "Sr79": [1.27, 4.2, 7.23], "Sr80": [10.74, 3.95, 1.96], "Sr81": [6.41, 7.42, 10.43], "Sr82": [8.27, 7.2, 2.15], "Sr83": [10.73, 6.7, 5.3], "Ti84": [4.41, 4.39, 10.7], "Ti85": [0.86, 7.32, 8.16], "Ti86": [8.32, 4.26, 11.03], "Ti87": [5.77, 9.5, 4.38], "Ti88": [11.96, 0.8, 1.38], "Ti89": [1.63, 6.36, 3.08], "Ti90": [0.91, 0.54, 7.72], "Ti91": [4.81, 1.26, 2.72], "Ti92": [3.47, 1.47, 5.9], "Ti93": [6.34, 10.05, 1.13], "Ti94": [9.3, 10.22, 0.55], "Ti95": [7.97, 4.0, 7.76], "Ti96": [8.2, 10.2, 9.12], "Ti97": [0.95, 0.9, 4.45], "Ti98": [10.62, 2.98, 5.68], "Ti99": [3.86, 6.63, 7.9], "Ti100": [8.18, 4.41, 4.14], "Ti101": [8.75, 9.27, 4.61], "Ti102": [10.47, 10.13, 6.71], "Ti103": [6.5, 3.46, 2.02], "Ti104": [4.69, 3.03, 8.06], "In105": [-0.04, 9.91, 10.06]}}, "gap_in_hse06_ev": 4.8, "gap_in_r2scan_ev": 3.48, "levels": [{"charges": "+1/0", "above_valence_edge_in_hse06_ev": 3.78, "below_conduction_edge_in_hse06_ev": 1.02, "above_valence_edge_in_r2scan_ev": 3.04}, {"charges": "0/−1", "above_valence_edge_in_hse06_ev": 3.07, "below_conduction_edge_in_hse06_ev": 1.73, "above_valence_edge_in_r2scan_ev": 2.42}, {"charges": "+1/−1", "above_valence_edge_in_hse06_ev": 3.43, "below_conduction_edge_in_hse06_ev": 1.37, "above_valence_edge_in_r2scan_ev": 2.73}], "vertical_levels": [{"from_charge": "0", "to_charge": "+1", "above_valence_edge_in_hse06_ev": 1.85, "below_conduction_edge_in_hse06_ev": 2.95}, {"from_charge": "0", "to_charge": "−1", "above_valence_edge_in_hse06_ev": 4.31, "below_conduction_edge_in_hse06_ev": 0.49}, {"from_charge": "−1", "to_charge": "0", "above_valence_edge_in_hse06_ev": 1.76, "below_conduction_edge_in_hse06_ev": 3.04}], "u_by_charge_in_hse06_ev": {"0": -0.71}, "states_in_hse06": [{"charge": "+1", "unpaired_electrons": 0, "lowest_of_the_charges_tried_at_fermi_levels": "below 3.43 eV", "formation_energy_in_r2scan_ev": 1.6, "correction_included_in_hse06_ev": 0.09, "bonds_of_the_added_In": "O at 2.07, O at 2.13, O at 2.14, O at 2.21, O at 2.28 Å", "unpaired_electrons_tried_in_either_method": [0], "starts": {"HSE06": 1, "r²SCAN": 8}, "largest_force_ev_per_angstrom": 0.04, "relaxed_positions_of_atoms_that_moved_over_0.15_angstrom": {"O1": [6.25, 8.32, 1.12], "O3": [11.66, 6.41, 7.72], "O6": [11.63, 4.36, 5.55], "O15": [1.08, 10.44, 0.59], "O17": [11.32, -0.02, 8.04], "O24": [10.32, -0.03, 13.07], "O28": [1.3, 10.73, 3.44], "O33": [8.16, 8.45, 9.09], "O35": [10.1, 10.78, 10.28], "O53": [7.75, 10.56, 11.08], "O56": [10.14, 8.53, 0.63], "O58": [0.34, 8.05, 9.8], "O59": [11.93, 8.97, 6.88], "O63": [2.11, 6.09, 8.71], "Sr64": [9.94, 6.85, 9.74], "Sr79": [1.25, 4.27, 7.39], "Sr81": [6.36, 7.12, 10.37], "Ti85": [0.86, 7.51, 8.11], "Ti88": [12.04, 0.7, 1.46], "Ti94": [9.46, 10.15, 0.65], "In105": [0.15, 10.09, 10.04]}}, {"charge": "0", "unpaired_electrons": 1, "carriers": "on or beside the defect", "formation_energy_in_r2scan_ev": 4.64, "bonds_of_the_added_In": "O at 2.10, O at 2.21, O at 2.21, O at 2.47 Å", "atoms_with_most_spin": [{"atom": "In105", "spin": 0.47}, {"atom": "O15", "spin": 0.11, "from_the_added_atom_angstrom": 2.2, "bonds": "Ti at 1.85, In at 2.21, Sr at 2.45, Sr at 2.86, Sr at 3.00 Å"}], "unpaired_electrons_tried_in_either_method": [1], "starts": {"HSE06": 1, "r²SCAN": 16}, "largest_force_ev_per_angstrom": 0.02, "relaxed_positions_of_atoms_that_moved_over_0.15_angstrom": {"O2": [8.13, 10.32, 1.92], "O3": [11.69, 6.4, 7.67], "O6": [11.62, 4.36, 5.56], "O35": [9.19, 11.34, 10.31], "O53": [7.48, 9.72, 11.0], "O58": [0.49, 7.92, 9.83], "O59": [12.01, 9.0, 6.93], "Sr69": [2.34, 8.99, 5.28], "Sr73": [11.74, 9.12, 2.43], "Sr79": [1.24, 4.22, 7.4], "Ti85": [0.92, 7.45, 8.11], "In105": [0.29, 10.0, 10.1]}}, {"charge": "−1", "unpaired_electrons": 0, "carriers": "on or beside the defect", "lowest_of_the_charges_tried_at_fermi_levels": "above 3.43 eV", "formation_energy_in_r2scan_ev": 7.06, "correction_included_in_hse06_ev": 0.1, "bonds_of_the_added_In": "O at 2.23, O at 2.44, O at 2.52 Å", "other_minima": [{"uncorrected_energy_over_this_in_hse06_ev": 0.95, "unpaired_electrons": 2, "carriers": "some trapped elsewhere in the film"}], "unpaired_electrons_tried_in_either_method": [0, 2], "starts": {"HSE06": 2, "r²SCAN": 19}, "largest_force_ev_per_angstrom": 0.013, "relaxed_positions_of_atoms_that_moved_over_0.15_angstrom": {"O2": [8.11, 10.31, 1.94], "O15": [1.34, 10.8, 0.77], "O35": [9.04, 11.39, 10.37], "O53": [7.46, 9.65, 11.04], "O56": [10.03, 8.63, 0.54], "O58": [0.45, 7.76, 9.86], "Sr77": [10.3, 1.94, 9.45]}}]}